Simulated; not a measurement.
{"material": "amorphous SiO₂/largely crystalline HfO₂ with an oxide layer of 50% Al and 50% Ce, at 10.9×10¹⁴ cations/cm²", "family": "thinner and thicker dipole layers between amorphous silica and largely crystalline hafnia", "design": {"dopant": "Al", "codopant": "Ce", "share": 50, "cations": 12}, "added_cations_1e14_per_cm2": {"Al": 5.44, "Ce": 5.44}, "method": "Learned potentials made this structure. NEP89 quenched the two films, and PET-MAD relaxed them, and then, with every mass set to 25 u, melted the middle of the stack at 5000 K, held it at 3200 K for 4.5 ps, cooled it to 1400 K in 9 ps and then to 100 K, and relaxed it. r²SCAN at 500 eV (PAW, Γ point, dipole correction) then relaxed it for up to 12 steps, towards 0.12 eV/Å. Atoms tagged 0 stayed where the potentials put them, and those tagged 2 moved as one body. The undoped stacks' and crystalline oxides' values were calculated beforehand in the DFT code, with the same PAW files. A threshold shift is the vacuum step of a blank, which is the same stack with a layer of HfO₂, less this stack's. The blank's layer has as many cations as this one. What HSE06 adds to the blank is taken from a blank with eight. No cell was tested for whether bonds still join the silica to the hafnia.", "check_against_measurements": "At this dose the method failed its check. With La, Al and Y, mean shifts from the blank were 0.37 V off, where predicting no shift gives 0.29, though the three came out in the measured order. From the stack with no layer, which wasn't the check's zero, they were 0.20 V off. The measured values were interpolated or scaled from other doses, and the other elements and quantities are unchecked at this one. Measured with Al alone, in other stacks: +40 mV for each 10¹⁴/cm² (Suarez-Segovia et al., IEEE Electron Device Letters), and +0.12 V for 0.56 nm of its oxide (Zheng et al., IEEE Transactions on Electron Devices, 2022). No measured shift was compared for Ce.", "limits": "There is no silicon channel, gate metal or fixed charge, and the layer was put at the interface by hand. The potentials have no explicit long-range electrostatics. PET-MAD's energies favour large dipoles more than r²SCAN's do, so it probably exaggerates differences between layers. The slab's free faces can set its gap. The melt's height is fixed by an assumed volume for each oxide, which the added thickness mostly repeats.", "note": "This is one small glass. Its step scatters from glass to glass by 0.6 to 1.2 V, depending on the layer, so only the mean of many is a prediction. A state's shares are as the DFT code divides it among the atoms, and another division would give other shares.", "zero_of_the_shifts": "The blank only adds HfO₂ to HfO₂, which should shift nothing, yet its vacuum step lies 0.41 ± 0.05 V from that of the stack with no layer, for an unknown cause. So the zero of these shifts is unsure by about that much, and those from the blank were mostly more negative than the measured ones.", "threshold_shift_of_all_cells_V": {"mean": -0.475, "standard_error": 0.065, "cells": 122, "mean_from_the_stack_with_no_layer": -0.058}, "left_out_of_the_mean_because": "the gap was under 0.2 eV", "r2SCAN": {"vacuum_step_hafnia_less_silica_eV": 0.029, "slab_gap_eV": 0.109, "highest_filled_state_shares": {"O": 0.95, "Si": 0.0, "Hf": 0.05, "Ce": 0.0, "Al": 0.0}, "lowest_empty_state_shares": {"O": 0.04, "Si": 0.0, "Hf": 0.0, "Ce": 0.96, "Al": 0.0}, "threshold_shift_V": -1.427, "largest_force_left_eV_per_angstrom": 0.204, "dopants": {"Al": {"effective_coordination_number": 4.08, "oxygen_bond_angstrom": 1.787, "share_of_its_oxygens_on_Si": 0.38, "share_of_its_oxygens_on_Hf": 0.67}, "Ce": {"effective_coordination_number": 4.55, "oxygen_bond_angstrom": 2.216, "share_of_its_oxygens_on_Si": 0.46, "share_of_its_oxygens_on_Hf": 0.46}}, "Si_O_Si_bridges": 36, "oxygens_on_one_Si": 24, "O_O_bonds": 0}, "structure_from_the_learned_potentials": {"cell_angstrom": [10.5, 10.5, 30.0], "elements": "O Si O O O Si Si Si Si O O Si O O Si O O Si O O O Si O O O O O Si Si Si O O O O O Si O Si O Si O O O Si Si O O O Si Si O O Si O Si O O O O O O Si O O Si O O O O O O Si Hf O O Hf O Hf O Hf O O Hf O Hf O O O O O Hf Hf Hf O O Hf O O O Hf O Hf O Hf O O O O Hf Hf Hf Hf O Hf O O O Hf O O O O O Hf O Hf O O O O Hf O O O O Hf O O O O O Hf O O O O O O Ce O Al O O Al O O Ce Al O O O Ce O O Ce O O O Ce Al O O O Ce Al Al O", "tags": "000101101000011110101101111000110100010111000001100111101000011001010111222211211122221111112221221122221111221112222112212122111112211121222211111111111111111111111111111111111", "positions_angstrom": [[9.705, 2.914, 5.254], [5.353, 4.503, 6.665], [2.316, 9.972, 5.779], [7.182, 2.801, 10.494], [0.91, 6.389, 7.595], [4.039, 5.813, 15.059], [4.795, 0.649, 13.269], [0.956, 6.766, 5.996], [10.493, 8.043, 17.184], [6.154, 0.969, 7.861], [7.594, 1.298, 5.692], [10.492, 2.656, 8.405], [0.578, 3.699, 7.309], [7.846, 9.603, 9.194], [5.615, 2.522, 10.894], [1.352, 7.177, 9.945], [2.178, 10.178, 10.306], [9.18, 1.547, 6.031], [7.662, 10.094, 14.327], [6.654, 5.392, 6.286], [0.399, 8.84, 12.053], [1.083, 7.474, 11.54], [1.204, 1.643, 8.782], [4.896, 0.938, 14.826], [6.37, 8.329, 15.573], [3.346, 0.638, 12.62], [4.035, 7.06, 16.141], [7.882, 5.614, 7.291], [3.874, 9.891, 6.316], [2.011, 6.292, 8.78], [0.196, 6.256, 12.121], [6.329, 7.445, 9.997], [5.508, 2.968, 6.148], [9.472, 8.996, 16.364], [10.183, 0.298, 5.681], [0.75, 9.684, 6.244], [4.953, 0.424, 5.613], [7.703, 7.959, 9.337], [9.308, 1.839, 7.629], [9.491, 5.302, 16.112], [10.188, 0.044, 10.077], [4.79, 3.918, 10.896], [0.666, 5.363, 5.172], [6.073, 1.426, 6.295], [3.725, 6.947, 6.478], [9.153, 5.271, 6.447], [5.13, 4.514, 8.286], [2.591, 4.797, 9.235], [8.228, 3.926, 9.893], [10.303, 4.247, 5.988], [4.221, 5.457, 6.02], [9.724, 3.301, 9.681], [1.077, 0.065, 9.218], [5.708, 1.718, 12.338], [4.208, 4.812, 9.635], [3.804, 10.355, 7.88], [5.406, 9.581, 13.14], [2.442, 7.147, 5.542], [4.506, 8.368, 6.241], [0.769, 9.697, 7.878], [0.193, 8.203, 5.779], [8.837, 9.785, 10.536], [8.842, 8.056, 10.6], [7.91, 7.113, 7.942], [4.909, 0.551, 8.83], [2.588, 7.432, 12.155], [7.689, 4.542, 8.512], [4.678, 1.831, 9.76], [3.37, 6.848, 8.074], [1.515, 2.544, 15.763], [8.435, 0.164, 11.827], [6.64, 8.86, 14.051], [0.897, 6.556, 24.389], [0.889, 2.554, 22.821], [0.897, 5.079, 23.005], [4.395, 1.302, 24.401], [6.304, 1.359, 20.667], [1.15, 2.231, 20.659], [2.647, 5.406, 24.821], [0.994, 0.754, 16.282], [4.326, 6.193, 13.532], [2.172, 5.859, 18.194], [6.145, 3.965, 23.295], [6.147, 0.154, 24.828], [0.894, 1.299, 24.401], [7.893, 10.333, 23.007], [4.496, 3.694, 19.626], [2.25, 3.855, 21.27], [7.093, 0.618, 16.937], [7.267, 6.688, 18.482], [1.231, 3.859, 14.227], [6.154, 4.89, 19.448], [7.896, 6.555, 24.392], [4.392, 7.803, 22.814], [0.895, 10.334, 23.0], [6.238, 6.692, 16.808], [2.644, 2.596, 24.776], [7.89, 2.555, 22.816], [5.51, 5.14, 15.445], [8.433, 2.306, 17.148], [6.148, 7.845, 24.769], [7.894, 1.304, 24.4], [4.396, 10.33, 23.012], [2.645, 3.964, 23.3], [9.778, 3.768, 21.164], [6.303, 3.77, 21.233], [1.172, 0.338, 19.67], [2.646, 6.423, 20.904], [6.145, 9.217, 23.297], [9.644, 9.22, 23.286], [4.939, 0.88, 16.831], [3.049, 10.242, 19.386], [2.829, 0.424, 17.278], [4.396, 6.55, 24.396], [2.639, 7.848, 24.766], [9.638, 2.6, 24.777], [7.891, 7.805, 22.806], [9.759, 10.09, 19.54], [3.024, 9.202, 21.118], [9.646, 5.41, 24.819], [4.394, 5.079, 23.006], [7.383, 2.808, 15.448], [9.646, 7.85, 24.756], [4.206, 7.568, 20.739], [4.392, 2.551, 22.816], [2.644, 9.216, 23.292], [10.407, 8.352, 18.759], [9.524, 1.314, 20.618], [1.236, 3.334, 19.015], [6.01, 6.466, 20.695], [7.893, 7.682, 20.533], [9.646, 0.156, 24.817], [6.146, 5.404, 24.82], [9.397, 9.025, 21.197], [3.668, 8.219, 18.796], [8.062, 2.628, 20.759], [2.641, 0.153, 24.82], [9.343, 6.336, 20.5], [7.895, 5.082, 23.004], [0.898, 7.804, 22.803], [6.142, 2.596, 24.77], [9.643, 3.967, 23.3], [7.594, 3.314, 18.844], [4.999, 5.542, 17.964], [7.889, 5.673, 15.786], [7.087, 7.676, 13.054], [2.316, 4.396, 12.703], [2.775, 4.859, 15.385], [4.775, 8.302, 11.135], [7.676, 4.268, 13.294], [2.844, 7.346, 17.48], [3.271, 1.47, 20.482], [1.535, 8.311, 16.773], [8.324, 10.224, 15.963], [9.845, 0.929, 17.79], [10.106, 6.491, 16.953], [1.252, 0.25, 12.443], [3.264, 5.763, 12.241], [7.77, 9.493, 19.274], [4.65, 2.71, 17.117], [4.119, 6.136, 10.639], [0.834, 5.566, 20.466], [9.353, 1.152, 15.433], [8.317, 5.201, 10.846], [8.459, 1.806, 13.447], [10.206, 5.145, 14.642], [5.199, 9.903, 9.953], [6.012, 9.001, 21.094], [3.033, 3.944, 17.865], [6.318, 10.277, 19.903], [1.215, 10.455, 14.5], [5.028, 0.045, 18.736], [9.573, 3.905, 16.866], [8.671, 6.161, 12.629], [6.968, 4.374, 14.876], [4.762, 2.432, 20.899], [0.013, 2.415, 13.197]]}, "structure_after_r2SCAN": {"cell_angstrom": [10.5, 10.5, 30.0], "elements": "O Si O O O Si Si Si Si O O Si O O Si O O Si O O O Si O O O O O Si Si Si O O O O O Si O Si O Si O O O Si Si O O O Si Si O O Si O Si O O O O O O Si O O Si O O O O O O Si Hf O O Hf O Hf O Hf O O Hf O Hf O O O O O Hf Hf Hf O O Hf O O O Hf O Hf O Hf O O O O Hf Hf Hf Hf O Hf O O O Hf O O O O O Hf O Hf O O O O Hf O O O O Hf O O O O O Hf O O O O O O Ce O Al O O Al O O Ce Al O O O Ce O O Ce O O O Ce Al O O O Ce Al Al O", "tags": "000101101000011110101101111000110100010111000001100111101000011001010111222211211122221111112221221122221111221112222112212122111112211121222211111111111111111111111111111111111", "positions_angstrom": [[9.705, 2.914, 5.254], [5.353, 4.503, 6.665], [2.316, 9.972, 5.779], [7.167, 2.755, 10.389], [0.91, 6.389, 7.595], [4.354, 5.701, 14.904], [5.125, 0.354, 13.13], [0.956, 6.766, 5.996], [10.946, 7.94, 16.968], [6.154, 0.969, 7.861], [7.594, 1.298, 5.692], [10.492, 2.656, 8.405], [0.578, 3.699, 7.309], [7.924, 9.593, 9.182], [5.624, 2.494, 10.845], [1.461, 7.277, 9.911], [2.28, 10.154, 10.224], [9.18, 1.547, 6.031], [8.1, 10.054, 14.388], [6.654, 5.392, 6.286], [0.522, 8.748, 12.089], [1.207, 7.414, 11.522], [1.204, 1.643, 8.782], [5.147, 0.724, 14.663], [6.653, 8.323, 15.578], [3.78, -0.132, 12.414], [4.377, 6.92, 15.991], [7.882, 5.614, 7.291], [3.874, 9.891, 6.316], [2.011, 6.292, 8.78], [0.406, 6.092, 11.948], [6.391, 7.518, 10.104], [5.508, 2.968, 6.148], [10.016, 8.943, 16.106], [10.183, 0.298, 5.681], [0.75, 9.684, 6.244], [4.953, 0.424, 5.613], [7.754, 7.953, 9.356], [9.308, 1.839, 7.629], [9.834, 5.194, 15.921], [10.285, -0.006, 10.128], [4.821, 3.908, 10.875], [0.666, 5.363, 5.172], [6.073, 1.426, 6.295], [3.725, 6.947, 6.478], [9.153, 5.271, 6.447], [5.13, 4.514, 8.286], [2.585, 4.8, 9.249], [8.218, 3.906, 9.879], [10.303, 4.247, 5.988], [4.221, 5.457, 6.02], [9.728, 3.294, 9.686], [1.116, 0.061, 9.2], [5.725, 1.627, 12.234], [4.218, 4.804, 9.617], [3.804, 10.355, 7.88], [5.981, 9.414, 13.013], [2.442, 7.147, 5.542], [4.506, 8.368, 6.241], [0.769, 9.697, 7.878], [0.193, 8.203, 5.779], [8.91, 9.747, 10.525], [8.936, 8.027, 10.57], [7.91, 7.113, 7.942], [4.909, 0.551, 8.83], [2.702, 7.346, 12.158], [7.689, 4.542, 8.512], [4.614, 1.822, 9.749], [3.37, 6.848, 8.074], [1.921, 2.369, 15.626], [8.474, 0.132, 11.796], [7.117, 8.805, 14.1], [1.334, 6.445, 24.199], [1.325, 2.442, 22.631], [1.333, 4.968, 22.815], [4.831, 1.191, 24.211], [6.74, 1.244, 20.473], [1.536, 2.113, 20.466], [3.083, 5.294, 24.631], [1.472, 0.589, 16.228], [4.588, 6.133, 13.374], [2.536, 5.758, 18.07], [6.581, 3.854, 23.105], [6.583, 0.042, 24.637], [1.33, 1.187, 24.211], [8.329, 10.221, 22.817], [4.95, 3.533, 19.443], [2.636, 3.76, 21.011], [7.524, 0.562, 16.872], [7.664, 6.495, 18.26], [1.57, 3.684, 14.128], [6.58, 4.784, 19.277], [8.332, 6.443, 24.202], [4.828, 7.691, 22.623], [1.331, 10.223, 22.809], [6.577, 6.575, 16.653], [3.08, 2.484, 24.585], [8.327, 2.444, 22.625], [5.827, 5.028, 15.243], [8.817, 2.264, 17.073], [6.584, 7.734, 24.579], [8.331, 1.192, 24.209], [4.832, 10.219, 22.822], [3.081, 3.852, 23.109], [10.228, 3.63, 20.964], [6.742, 3.669, 21.043], [1.578, 0.223, 19.369], [3.135, 6.309, 20.764], [6.581, 9.106, 23.107], [10.08, 9.108, 23.095], [5.385, 0.753, 16.676], [3.479, 10.14, 19.232], [3.288, 0.305, 17.107], [4.832, 6.438, 24.206], [3.075, 7.736, 24.576], [10.074, 2.488, 24.587], [8.327, 7.694, 22.616], [10.186, 9.921, 19.368], [3.443, 9.096, 20.933], [10.082, 5.299, 24.629], [4.831, 4.967, 22.816], [7.695, 2.7, 15.437], [10.082, 7.739, 24.566], [4.66, 7.47, 20.568], [4.828, 2.44, 22.626], [3.08, 9.105, 23.101], [10.788, 8.17, 18.547], [9.922, 1.19, 20.341], [1.632, 3.075, 18.747], [6.444, 6.355, 20.517], [8.309, 7.562, 20.396], [10.083, 0.044, 24.627], [6.582, 5.292, 24.63], [9.852, 8.892, 21.01], [4.124, 8.104, 18.623], [8.501, 2.528, 20.602], [3.077, 0.042, 24.63], [9.706, 6.206, 20.359], [8.331, 4.971, 22.814], [1.334, 7.693, 22.612], [6.578, 2.485, 24.58], [10.08, 3.856, 23.11], [8.019, 3.249, 18.691], [5.368, 5.409, 17.807], [8.231, 5.535, 15.584], [7.709, 7.548, 13.303], [2.559, 4.254, 12.559], [3.098, 4.734, 15.207], [4.726, 8.366, 11.116], [7.974, 3.97, 13.208], [3.252, 7.22, 17.367], [3.675, 1.363, 20.312], [1.997, 8.23, 16.63], [8.878, 10.239, 16.003], [10.143, 0.688, 17.524], [10.523, 6.428, 16.609], [1.547, 0.111, 12.401], [3.439, 5.683, 12.174], [8.2, 9.352, 19.081], [5.044, 2.572, 16.912], [4.194, 6.149, 10.564], [1.269, 5.515, 20.325], [9.769, 1.185, 15.257], [8.289, 5.165, 10.849], [8.785, 1.706, 13.426], [10.502, 4.934, 14.436], [5.286, 9.903, 9.909], [6.444, 8.902, 20.906], [3.45, 3.814, 17.789], [6.758, 10.164, 19.708], [1.672, 10.343, 14.406], [5.448, -0.068, 18.569], [9.975, 3.843, 16.739], [8.944, 5.975, 12.63], [7.265, 4.206, 14.777], [5.197, 2.293, 20.73], [0.417, 2.195, 13.042]]}, "run_times": ["melt and quench of 2 cells with the learned potential PET-MAD, 64 runs (177 atoms): 2,208 to 4,843 s each on 4 vCPUs (AMD EPYC, Intel Xeon).", "r²SCAN relaxation, 127 runs (177 atoms): 506 to 12,526 s each on 16 vCPUs (AMD EPYC, Intel Xeon).", "HSE06 single point, 4 runs (177 atoms): 598 to 713 s each on 16 vCPUs (AMD EPYC).", "r²SCAN relaxation, with no result as it passed its time limit: 21,604 s on 16 vCPUs (AMD EPYC)."]}